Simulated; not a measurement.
{"formula": "InAl2C", "space_group": "P6_3/mmc", "property": "relaxed structure and formation energy", "method": {"name": "r²SCAN", "program": "dft", "known_error": "On alloys and other crystals with few anions or none in our tests, it missed measured formation enthalpies by 0.05 eV per atom and volumes by 1.5% on average. Its competing phases and elements may have used any of our builds. Put on one zero, their energies agreed within 0.13 meV per atom in nine of ten, but about one magnetic run in fifty ended in another state."}, "notes": ["A learned potential took the relaxation's first steps, and DFT finished it. No distortion of lower symmetry was looked for, except any that an order of spins or orbitals brings, so the crystal may be unstable against one.", "The hull is built from a list of measured and predicted phases of these elements, in the same method. Most of those were relaxed by a learned potential and then loosely by DFT, which in a few left the potential's cell as it was.", "The states at the Fermi level are averaged over about 0.1 eV.", "Our list of phases has no other structure of this formula, so none was compared."], "values": {"formation_energy_eV_per_atom": -0.023, "energy_above_hull_meV_per_atom": 106, "cohesive_energy_eV_per_atom": 4.32, "band_gap_eV": 0.0, "states_at_fermi_level_per_eV_per_atom": 0.12, "unenhanced_sommerfeld_coefficient_mJ_per_K2_per_mol_of_atoms": 0.28, "density_g_per_cm3": 5.08, "volume_Å3_per_atom": 14.77, "magnetic_order": "none", "dimensions_of_bonding": 3, "is_polar": false, "nearest_neighbours_Å": {"Al–C": 2.08, "In–Al": 3.05}, "neighbours": {"In": "6 Al at 3.05 Å and 6 In at 3.13 Å [anticuboctahedron]", "Al": "3 C at 2.08 Å, 3 Al at 2.74 Å and 3 In at 3.05 Å", "C": "6 Al at 2.08 Å [CAl₆ octahedron, angles 82 to 98°]"}, "lowest_mixture_of_other_formulas": [{"formula": "Al4C3", "space_group": "R-3m", "share_of_atoms": 0.583, "formation_energy_eV_per_atom": -0.22, "structure_is_from": "the Materials Project"}, {"formula": "In", "share_of_atoms": 0.25}, {"formula": "Al", "share_of_atoms": 0.167}], "energy_above_that_mixture_meV_per_atom": 106}, "structure": {"cell": {"a": 3.129, "c": 13.933}, "sites": [["In", "2c", "1/3", "2/3", 0.25], ["Al", "4f", "1/3", "2/3", 0.5738], ["C", "2a", 0, 0, 0]], "relaxed_in": "r²SCAN", "before_relaxation": {"source": "a calculated one from the Alexandria database", "space_group": "P6_3/mmc", "cell": {"a": 3.15, "c": 14.075}, "sites": [["In", "2c", "1/3", "2/3", 0.25], ["Al", "4f", "1/3", "2/3", 0.5735], ["C", "2a", 0, 0, 0]]}}, "notes_on_the_results": {"notes": ["Through its 3 C, Al shares edges with 3 Al, and corners with 9 Al (Al–C–Al 98 to 180°). That count leaves out In.", "The formation energy is relative to tetragonal In, fcc Al and graphite.", "No moments survive from a start with parallel spins."]}, "run_times": {"relaxation_and_ground_state": ["The learned potential PET-MAD, first guess at the structure, which DFT may not use (8 atoms): 11 s on 4 vCPUs (Intel Xeon).", "r²SCAN single point, 4 runs (8 atoms): from 8 s (363 k-points, light settings) to 20 s (98 k-points, spin-polarised) on 4 vCPUs (Intel Xeon), summing to 56 s.", "r²SCAN relaxation (8 atoms, 432 k-points, 6 steps): 21 s on 4 vCPUs (Intel Xeon).", "r²SCAN relaxation (8 atoms, 1,024 k-points, 4 steps): 4 s on 16 vCPUs (AMD EPYC).", "r²SCAN single point with band energies (8 atoms, 507 k-points, bands at 164 k-points): 18 s on 4 vCPUs (Intel Xeon).", "Together these used 8.1 vCPU-minutes."]}}